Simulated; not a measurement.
{"formula": "VPd2", "space_group": "Immm", "property": "electron–phonon coupling and superconductivity", "method": {"name": "An attempt at harmonic phonons and their coupling to the electrons by linear response in r²SCAN, without spin–orbit coupling, and then at the isotropic Eliashberg equations, with an assumed μ* of 0.13, the conventional value (arXiv:cond-mat/9604124), which we take at the phonons' root mean square energy", "program": "dft", "known_error": "In our tests on 39 superconductors it gave 0.3 to 5.5 times the measured transition temperature, and typically 1.3 times, on 20 its λ was typically 1.5 times the value inferred from experiment, and a few metals that hardly superconduct, or don't, got transitions of up to 12 K."}, "notes": ["In our test, V and two compounds of Ni got three to five times their measured transitions, and other crystals that are rich in V, Cr or Ni may too.", "The remaining notes are on the crystal's structure and ground state.", "r²SCAN can give a metal moments that are too large, or that the real one lacks, and can choose the wrong order.", "r²SCAN's large moments on V made several metals' volumes over 5% too large in our tests."], "caution": "Some of these results are doubtful; see the notes after them.", "structure": {"cell": {"a": 2.747, "b": 3.805, "c": 8.283}, "sites": [["V", "2a", 0, 0, 0], ["Pd", "4i", 0, 0, 0.3367]], "relaxed_in": "r²SCAN", "starting_structure": "a measured one from the Crystallography Open Database"}, "values": {"electron_phonon_coupling_lambda": null, "superconducting_temperature_K": null}, "ground_state": {"method": "r²SCAN", "program": "dft", "energy_above_hull_meV_per_atom": 0, "magnetic_order": "antiferromagnetic"}, "notes_on_the_results": {"notes": ["No value is given. The ground state has moments, which a run in PBEsol didn't keep, and this calculation is of the crystal without them.", "The run's numbers follow all the same. They may be far off.", "The DFT code relaxed the crystal again in r²SCAN, where its volume is 2.2% smaller. Linear response gave its harmonic phonons and their coupling to the electrons, on a mesh that stands for a supercell 11 Å wide. The electrons' smearing of 0.4 eV, with which the phonons were calculated, can hide a weak charge-density wave. For the sums over the Fermi surface, the phonons and their coupling were interpolated onto a much denser mesh.", "Coupling: λ = 0.44, with 0.80 states per eV per atom at r²SCAN's Fermi level. The phonons that couple have a logarithmic mean of 17.6 meV and a root mean square of 20.0 meV, so λ⟨ω²⟩ = 177 meV². That product goes inversely as the mass of the atoms that move, so it weighs light atoms most, and compares the strength of scattering only between crystals of like masses. The highest phonon is 33.2 meV.", "Phonons under 19.6 meV give half of λ. By wavevector, the 36% of the zone that couples most strongly gives half. The three lowest of the 9 branches give 45%. By the atoms that move, V gives 0.16 and Pd gives 0.28.", "Transition: the isotropic Eliashberg equations give 0.67 K with an assumed repulsion of μ* = 0.13 at the phonons' root mean square energy, 1.3 K with 0.10 and 0.27 K with 0.16. McMillan's formula gives 0.77 K, and Allen and Dynes's 0.78 K.", "The anisotropic equations, which let the gap vary over the Fermi surface as it can in a clean crystal, and follow the density of states away from the Fermi level, give 1.4 K. At a quarter of that temperature, the middle 90% of the states at the Fermi level have gaps of 0.08 to 0.29 meV, a spread of 138% of their mean.", "The coupling makes the electrons 1 + λ = 1.44 times as heavy, and with that their heat capacity over the temperature is γ = 8.21 mJ/(mol K²) per formula unit. The bands alone give a plasma energy of E = 5.5 eV and a Fermi speed of v = 0.45 × 10⁶ m/s, in the mean over directions. Without defects, the London penetration depth is then ħc√(1 + λ)/E = 43 nm. Mitrović's fit gives a superconducting gap of Δ = 0.102 meV for the isotropic transition, and so a coherence length of ħv/(πΔ(1 + λ)) = 644 nm.", "With an eighth of the points on the mesh for the Fermi surface, λ comes out within 1%, and the transition within 0.1 K. The full mesh's density of states is within 3% of the converged one. The phonons' own mesh wasn't refined. At q = (0, 0.5, 0.5) and q = (0.5, 0.5, 0) in the reciprocal axes of the cell that is given, where a distortion would double the primitive cell, the phonons are merely interpolated, so an instability there could be missed.", "The remaining notes are on the crystal's structure and ground state.", "Learned potentials relaxed some other structures of this formula and put them higher, and DFT didn't calculate them, so one may still be lower.", "In its magnetic order, a distortion strains the crystal by up to 0.3%, which is averaged out in the structure that is given."]}, "run_times": {"this_property": ["r²SCAN single point (3 atoms, 192 k-points): 5 s on 4 vCPUs (AMD EPYC).", "r²SCAN relaxation (3 atoms, 1,024 k-points, 6 steps): 14 s on 4 vCPUs (AMD EPYC).", "r²SCAN relaxation (3 atoms, 4,608 k-points, 4 steps): 12 s on 16 vCPUs (AMD EPYC).", "r²SCAN DFPT electron–phonon coupling with its ground state, Boltzmann resistivity and Eliashberg equations (3 atoms, 972 k-points, 36-point q-mesh, 18,432-point fine k- and q-mesh): 28 min on 60 vCPUs (Intel Xeon).", "Together these used 28 vCPU-hours."]}}